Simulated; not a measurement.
{"material": "YLuO₃/Sr₀.₅Pb₀.₅Zr₀.₅Ge₀.₅O₃ on YLuO₃(001)", "family": "junctions of perovskite oxides", "design": {"substrate": "YLuO3", "face": "001", "first": "YLuO3", "second": "Sr0.5Pb0.5Zr0.5Ge0.5O3"}, "junction": "YLuO₃/Sr₀.₅Pb₀.₅Zr₀.₅Ge₀.₅O₃ on YLuO₃(001)", "structure": "perovskite", "substrate": "YLuO₃", "face": "(001)", "method": {"program": "dft", "version": "0.2.0 for most permittivities and relaxations of superlattices for the spin–orbit shift of a valence edge with Lu 4f", "settings": "PAW at 520 eV. Each layer is relaxed in r²SCAN as a strained bulk crystal. Its band edges are those of a dielectric-dependent hybrid, which is PBE0 with its share of exact exchange set once to the inverse of the layer's electronic permittivity in r²SCAN. r²SCAN adds the shifts from a finer k-mesh and from spin–orbit coupling. The potentials at the atoms of an r²SCAN superlattice line up the two layers, whose middles are held while the interfaces relax, and the barriers are the mean of its two interfaces'. Its mesh is 2×2×2 wherever r²SCAN's shifts on that are within 0.02 eV of those on the hybrids' usual mesh."}, "check_against_measurements": {"summary": "The barrier for holes was compared with five measured junctions (Schafranek et al., 2011; Treske et al., 2015; Baniecki et al., 2017; Kim et al., 2019; Hoffmann et al., 2026), which are too few for a verdict. Two of the five are photoemission values that their authors think 0.3 and 0.4 eV too small, and two more junctions were left out since laboratories disagree. Its mean error was 0.58 eV in a value, more than the measured values' mean size of 0.34 eV, and 0.43 eV in a change between two junctions, which beats predicting no change (0.73 eV) only through one of the five. Two barriers calculated as 1.1 eV were measured as 0.16 and 0.30 eV, and one calculated as −0.54 eV as 0.15 eV. HSE06, which hadn't been chosen beforehand, did better on the same five, with 0.37 eV in a value and 0.16 eV in a change. The barrier for electrons did worse than predicting no change, with a mean error of 1.2 eV on six junctions, whose values were derived from valence offsets and gaps, or from tunnelling fits that their authors call underestimates (Kim et al., 2017 and 2019; Cho et al., 2021). Alloys and the gaps are unchecked.", "properties": {"barrier for holes": {"bar": "missed, with too few cases, an error in a change of 0.43 eV, against a bar of 0.35 and 0.73 for predicting no change, and an error in a value of 0.58 eV, against a bar of 0.17", "least_change_taken_as_resolved": "0.75 eV"}}, "failed": {"barrier for electrons": "an error in a change of 0.83 eV, against a bar of 0.13 and 0.27 for predicting no change"}}, "warnings": "An alloy is one small ordered cell, the interfaces are undoped, and the atoms don't vibrate. Whether a layer could be grown, or would relax its strain, separate or take another structure, is untested. Each bulk layer keeps a centre of inversion, so a ferroelectric is calculated unpolarised. The superlattice's free planes can polarise. In five junctions with a titanate, barring their moves in the plane changed the r²SCAN line-up by up to 0.05 eV. Relaxed in the DFT code's r²SCAN, eleven alloys' lattice constants lay from 0.1% below to 0.8% above the interpolated ones, so an alloy's strains can be out by that much. Two B cations in equal amounts are in rock-salt order, whose gap may be far from a random alloy's. The layers share an AO plane at one interface and a BO₂ plane at the other, and the barriers are the mean of the two. Those planes leave no charge even where the cations' valences differ, so any electron gas is left out.", "definitions": "The barrier for electrons is the second layer's conduction edge less the first's, and that for holes is the first's valence edge less the second's. Of the four methods, the last is the result. The substrate only sets the lattice in the plane. Strain is positive under tension, against a lattice that in an alloy is interpolated linearly between calculated ones.", "barriers_from_the_first_layer_into_the_second_eV": {"r²SCAN": {"electrons": -1.481, "holes": 0.662}, "HSE06": {"electrons": -1.42, "holes": 0.214}, "dielectric-dependent hybrid": {"electrons": -1.523, "holes": 0.017}, "that hybrid with spin–orbit coupling": {"electrons": -1.932, "holes": 0.037}}, "calculated_alignment": "between straddling and staggered, as one barrier is under 0.1 eV", "layers": [{"material": "YLuO₃", "is_an_ordered_model_of_an_alloy": false, "strains_along_the_cell_vectors_in_the_plane_percent": [0.0, 0.0], "principal_strains_in_the_plane_percent": [0.0, 0.0], "strain_along_the_growth_percent": 0.63, "mean_bonds_A": {"Lu–O": 2.209}, "warning": "The check against measurements took every spin–orbit shift from r²SCAN, so it doesn't test this layer's valence edge's, which is the hybrid's own.", "spin_orbit_shift_of_the_valence_edge": {"method": "the dielectric-dependent hybrid, in the DFT code's", "k_mesh": [2, 2, 2], "eV": 0.025}, "mean_B_O_B_angles_degrees": {"in the plane": 136.9, "across the plane": 130.7}, "electronic_permittivity_r2scan": 4.14, "share_of_exact_exchange": 0.242, "orbitals_of_the_edges_r2scan": {"valence": {"O 2p": 0.752, "Lu 5p": 0.006, "Lu 4f": 0.241}, "conduction": {"O 2s": 0.219, "O 2p": 0.021, "Lu 5s": 0.011, "Lu 6s": 0.179, "Lu 5d": 0.042, "Y 4s": 0.012, "Y 5s": 0.337, "Y 4d": 0.179}}, "gap_eV": {"r²SCAN": 4.754, "HSE06": 5.878, "dielectric-dependent hybrid": 6.524, "that hybrid with spin–orbit coupling": 6.498}, "structure_before_relaxing_A": {"symbols": ["O", "O", "O", "O", "O", "O", "O", "O", "O", "O", "O", "O", "Lu", "Lu", "Lu", "Lu", "Y", "Y", "Y", "Y"], "cell": [[5.754, 0.0, 0.0], [0.0, 5.754, 0.0], [0.0, 0.0, 8.137]], "positions": [[1.29465, 1.58235, -0.203435], [4.17165, 1.29465, 0.203435], [1.58235, 4.45935, -0.203435], [4.45935, 4.17165, 0.203435], [0.287686, 0.0, 2.03425], [2.589314, 2.877, 2.03425], [1.29465, 1.58235, 4.271935], [4.17165, 1.29465, 3.865065], [1.58235, 4.45935, 4.271935], [4.45935, 4.17165, 3.865065], [-0.287686, 0.0, 6.10275], [3.164686, 2.877, 6.10275], [0.0, 0.0, 0.0], [2.877, 2.877, 0.0], [0.0, 0.0, 4.0685], [2.877, 2.877, 4.0685], [2.877, 0.0, 2.03425], [0.0, 2.877, 2.03425], [2.877, 0.0, 6.10275], [0.0, 2.877, 6.10275]]}, "structure_after_relaxing_A": {"symbols": ["O", "O", "O", "O", "O", "O", "O", "O", "O", "O", "O", "O", "Lu", "Lu", "Lu", "Lu", "Y", "Y", "Y", "Y"], "cell": [[5.754, 0.0, 0.0], [0.0, 5.754, 0.0], [0.0, 0.0, 8.188129]], "positions": [[1.07501, 1.805122, 7.572937], [3.95201, 1.071878, 0.615192], [1.80199, 4.682122, 7.572937], [4.67899, 3.948878, 0.615192], [0.831812, 0.434694, 2.047032], [2.045188, 3.311694, 2.047032], [1.07501, 1.805122, 4.709257], [3.95201, 1.071878, 3.478872], [1.80199, 4.682122, 4.709257], [4.67899, 3.948878, 3.478872], [4.922188, -0.434694, 6.141097], [3.708812, 2.442306, 6.141097], [0.0, -0.0, -0.0], [2.877, 2.877, -0.0], [-0.0, -0.0, 4.094065], [2.877, 2.877, 4.094065], [2.959357, -0.292534, 2.047032], [-0.082357, 2.584466, 2.047032], [2.794643, 0.292534, 6.141097], [0.082357, 3.169534, 6.141097]]}}, {"material": "Sr₀.₅Pb₀.₅Zr₀.₅Ge₀.₅O₃", "is_an_ordered_model_of_an_alloy": true, "strains_along_the_cell_vectors_in_the_plane_percent": [2.44, 2.44], "principal_strains_in_the_plane_percent": [2.44, 2.44], "strain_along_the_growth_percent": -1.79, "mean_bonds_A": {"Zr–O": 2.103, "Ge–O": 1.925}, "mean_B_O_B_angles_degrees": {"in the plane": 171.0, "across the plane": 168.1}, "electronic_permittivity_r2scan": 4.94, "share_of_exact_exchange": 0.203, "orbitals_of_the_edges_r2scan": {"valence": {"O 2p": 0.776, "Pb 6s": 0.213, "Pb 6p": 0.006}, "conduction": {"O 2s": 0.187, "O 2p": 0.088, "Zr 5s": 0.025, "Zr 4d": 0.357, "Ge 4s": 0.216, "Pb 6p": 0.122}}, "gap_eV": {"r²SCAN": 3.935, "HSE06": 4.671, "dielectric-dependent hybrid": 5.018, "that hybrid with spin–orbit coupling": 4.603}, "structure_before_relaxing_A": {"symbols": ["O", "O", "O", "O", "O", "O", "O", "O", "O", "O", "O", "O", "Zr", "Ge", "Ge", "Zr", "Sr", "Pb", "Sr", "Pb"], "cell": [[5.754, 0.0, 0.0], [0.0, 5.754, 0.0], [0.0, 0.0, 7.828982]], "positions": [[1.29465, 1.58235, -0.19574], [4.17165, 1.29465, 0.19574], [1.58235, 4.45935, -0.19574], [4.45935, 4.17165, 0.19574], [0.287677, 0.0, 1.957246], [2.589323, 2.877, 1.957246], [1.29465, 1.58235, 4.110231], [4.17165, 1.29465, 3.718751], [1.58235, 4.45935, 4.110231], [4.45935, 4.17165, 3.718751], [-0.287677, 0.0, 5.871737], [3.164677, 2.877, 5.871737], [0.0, 0.0, 0.0], [2.877, 2.877, 0.0], [0.0, 0.0, 3.914491], [2.877, 2.877, 3.914491], [2.877, 0.0, 1.957246], [0.0, 2.877, 1.957246], [2.877, 0.0, 5.871737], [0.0, 2.877, 5.871737]]}, "structure_after_relaxing_A": {"symbols": ["O", "O", "O", "O", "O", "O", "O", "O", "O", "O", "O", "O", "Zr", "Ge", "Ge", "Zr", "Sr", "Pb", "Sr", "Pb"], "cell": [[5.754, 0.0, 0.0], [0.0, 5.754, 0.0], [-0.023242, -0.000475, 7.800438]], "positions": [[1.495127, 1.477399, 7.645438], [4.234413, 1.47655, 0.152479], [1.496345, 4.276975, 7.647958], [4.235631, 4.276126, 0.155], [0.217057, 0.001187, 2.050469], [2.689728, 2.875156, 1.850642], [1.383511, 1.36187, 4.062189], [4.347208, 1.361895, 3.740614], [1.38355, 4.39163, 4.059824], [4.347247, 4.391655, 3.738248], [5.513701, -0.001662, 5.749969], [3.04103, 2.878369, 5.949795], [-0.0, 0.0, -0.0], [2.877, 2.877, -0.0], [-0.011621, -0.000238, 3.900219], [2.865379, 2.876762, 3.900219], [2.854259, 0.000241, 1.946981], [-0.099431, 2.877935, 1.952368], [2.876499, -0.000716, 5.853456], [0.076189, 2.87559, 5.848069]]}}], "superlattice": {"thicknesses_A": {"Sr₀.₅Pb₀.₅Zr₀.₅Ge₀.₅O₃": 21.5, "YLuO₃": 26.6}, "atoms_held": [1, 3, 6, 8, 11, 14, 17, 20, 23, 26, 29, 31, 34, 36, 39, 42, 45, 48, 51, 53, 56, 59, 63, 66, 70, 73, 76, 79, 82, 85, 89, 92, 95, 98, 102, 105, 108, 111, 115, 118], "structure_before_relaxing_A": {"symbols": ["O", "O", "O", "O", "O", "O", "O", "O", "O", "O", "O", "O", "O", "O", "O", "O", "O", "O", "O", "O", "O", "O", "O", "O", "O", "O", "O", "O", "O", "O", "O", "O", "O", "Zr", "Zr", "Zr", "Ge", "Ge", "Ge", "Ge", "Ge", "Zr", "Zr", "Zr", "Sr", "Sr", "Sr", "Pb", "Pb", "Pb", "Sr", "Sr", "Pb", "Pb", "Pb", "O", "O", "O", "O", "O", "O", "O", "O", "O", "O", "O", "O", "O", "O", "O", "O", "O", "O", "O", "O", "O", "O", "O", "O", "O", "O", "O", "O", "O", "O", "O", "O", "O", "O", "O", "O", "O", "O", "O", "Lu", "Lu", "Lu", "Lu", "Lu", "Lu", "Lu", "Lu", "Lu", "Lu", "Lu", "Lu", "Lu", "Y", "Y", "Y", "Y", "Y", "Y", "Y", "Y", "Y", "Y", "Y", "Y", "Y"], "cell": [[5.754, 0.0, 0.0], [0.0, 5.754, 0.0], [-0.063916, -0.001306, 48.062624]], "positions": [[1.454454, 1.476568, 47.907624], [1.495127, 1.477399, 7.645438], [1.471885, 1.476924, 15.445876], [4.211171, 1.476075, 7.952917], [4.187929, 1.4756, 15.753355], [1.455672, 4.276144, 47.910144], [1.496345, 4.276975, 7.647958], [1.473103, 4.2765, 15.448396], [4.212389, 4.275651, 7.955438], [4.189147, 4.275176, 15.755876], [0.217057, 0.001187, 2.050469], [0.193815, 0.000712, 9.850907], [0.170573, 0.000237, 17.651345], [2.689728, 2.875156, 1.850642], [2.666486, 2.874681, 9.65108], [2.643244, 2.874206, 17.451518], [1.383511, 1.36187, 4.062189], [1.360269, 1.361395, 11.862627], [1.337027, 1.36092, 19.663065], [4.347208, 1.361895, 3.740614], [4.323966, 1.36142, 11.541052], [4.300724, 1.360945, 19.34149], [1.38355, 4.39163, 4.059824], [1.360308, 4.391155, 11.860262], [1.337066, 4.39068, 19.6607], [4.347247, 4.391655, 3.738248], [4.324005, 4.39118, 11.538686], [4.300763, 4.390705, 19.339124], [5.513701, 5.752338, 5.749969], [5.490459, 5.751863, 13.550407], [3.04103, 2.878369, 5.949795], [3.017788, 2.877894, 13.750233], [2.994546, 2.877419, 21.550671], [-0.0, 0.0, 0.0], [5.730758, 5.753525, 7.800438], [5.707516, 5.75305, 15.600876], [2.853758, 2.876525, 7.800438], [2.830516, 2.87605, 15.600876], [5.742379, 5.753762, 3.900219], [5.719137, 5.753287, 11.700657], [5.695895, 5.752812, 19.501095], [2.865379, 2.876762, 3.900219], [2.842137, 2.876287, 11.700657], [2.818895, 2.875812, 19.501095], [2.854259, 0.000241, 1.946981], [2.831017, -0.000234, 9.747419], [2.807775, 5.753291, 17.547857], [5.654569, 2.877935, 1.952368], [5.631327, 2.87746, 9.752806], [5.608085, 2.876985, 17.553244], [2.876499, 5.753284, 5.853456], [2.853257, 5.752809, 13.653894], [0.076189, 2.87559, 5.848069], [0.052947, 2.875115, 13.648507], [0.029705, 2.87464, 21.448945], [1.011094, 1.803816, 22.883045], [1.011094, 1.803816, 31.071174], [1.011094, 1.803816, 39.259303], [3.888094, 1.070572, 24.113429], [3.888094, 1.070572, 32.301558], [3.888094, 1.070572, 40.489687], [3.95201, 1.071878, 0.615192], [1.738075, 4.680816, 22.883045], [1.738074, 4.680816, 31.071174], [1.738074, 4.680816, 39.259303], [4.615074, 3.947572, 24.113429], [4.615074, 3.947572, 32.301558], [4.615074, 3.947572, 40.489687], [4.67899, 3.948878, 0.615192], [0.767896, 0.433388, 25.545269], [0.767896, 0.433388, 33.733398], [0.767896, 0.433388, 41.921527], [1.981272, 3.310388, 25.545269], [1.981272, 3.310388, 33.733398], [1.981272, 3.310388, 41.921527], [1.011094, 1.803816, 28.207494], [1.011094, 1.803816, 36.395623], [1.011094, 1.803816, 44.583752], [3.888094, 1.070572, 26.977109], [3.888094, 1.070572, 35.165238], [3.888094, 1.070572, 43.353367], [1.738074, 4.680816, 28.207494], [1.738074, 4.680816, 36.395623], [1.738074, 4.680816, 44.583752], [4.615074, 3.947572, 26.977109], [4.615074, 3.947572, 35.165238], [4.615074, 3.947572, 43.353367], [4.858272, 5.318, 21.451205], [4.858272, 5.318, 29.639334], [4.858272, 5.318, 37.827463], [4.858272, 5.318, 46.015592], [3.644896, 2.441, 29.639334], [3.644896, 2.441, 37.827463], [3.644896, 2.441, 46.015592], [5.690084, 5.752694, 23.498237], [5.690084, 5.752694, 31.686366], [5.690084, 5.752694, 39.874495], [2.813084, 2.875694, 23.498237], [2.813084, 2.875694, 31.686366], [2.813084, 2.875694, 39.874495], [2.877, 2.877, -0.0], [5.690084, 5.752694, 27.592302], [5.690084, 5.752694, 35.780431], [5.690084, 5.752694, 43.96856], [2.813084, 2.875694, 27.592302], [2.813084, 2.875694, 35.780431], [2.813084, 2.875694, 43.96856], [2.895442, 5.46016, 25.545269], [2.895442, 5.46016, 33.733398], [2.895442, 5.46016, 41.921527], [5.607727, 2.58316, 25.545269], [5.607727, 2.58316, 33.733398], [5.607728, 2.58316, 41.921527], [2.730728, 0.291228, 21.451205], [2.730728, 0.291228, 29.639334], [2.730728, 0.291228, 37.827463], [2.730728, 0.291228, 46.015592], [0.018441, 3.168228, 29.639334], [0.018441, 3.168228, 37.827463], [0.018441, 3.168228, 46.015592]]}, "structure_after_relaxing_A": {"symbols": ["O", "O", "O", "O", "O", "O", "O", "O", "O", "O", "O", "O", "O", "O", "O", "O", "O", "O", "O", "O", "O", "O", "O", "O", "O", "O", "O", "O", "O", "O", "O", "O", "O", "Zr", "Zr", "Zr", "Ge", "Ge", "Ge", "Ge", "Ge", "Zr", "Zr", "Zr", "Sr", "Sr", "Sr", "Pb", "Pb", "Pb", "Sr", "Sr", "Pb", "Pb", "Pb", "O", "O", "O", "O", "O", "O", "O", "O", "O", "O", "O", "O", "O", "O", "O", "O", "O", "O", "O", "O", "O", "O", "O", "O", "O", "O", "O", "O", "O", "O", "O", "O", "O", "O", "O", "O", "O", "O", "O", "Lu", "Lu", "Lu", "Lu", "Lu", "Lu", "Lu", "Lu", "Lu", "Lu", "Lu", "Lu", "Lu", "Y", "Y", "Y", "Y", "Y", "Y", "Y", "Y", "Y", "Y", "Y", "Y", "Y"], "cell": [[5.754, 0.0, 0.0], [0.0, 5.754, 0.0], [-0.063916, -0.001306, 48.062624]], "positions": [[1.051852, 1.605333, 47.414111], [1.495127, 1.477399, 7.645438], [1.473355, 1.480834, 15.478726], [4.211171, 1.476075, 7.952917], [4.202531, 1.518385, 15.787159], [1.58834, 4.578143, 47.404336], [1.496345, 4.276975, 7.647958], [1.457969, 4.289389, 15.407208], [4.212389, 4.275651, 7.955438], [4.152885, 4.32068, 15.708623], [0.244067, -0.136748, 2.005574], [0.193815, 0.000712, 9.850907], [0.141748, -0.009633, 17.664782], [2.562731, 3.025035, 1.936594], [2.666486, 2.874681, 9.65108], [2.645758, 2.97433, 17.438175], [1.4117, 1.295048, 4.052402], [1.360269, 1.361395, 11.862627], [1.316176, 1.372083, 19.649681], [4.33097, 1.284883, 3.754343], [4.323966, 1.36142, 11.541052], [4.247669, 1.426507, 19.146832], [1.373841, 4.349868, 4.132216], [1.360308, 4.391155, 11.860262], [1.359695, 4.534969, 19.7799], [4.366107, 4.350582, 3.778885], [4.324005, 4.39118, 11.538686], [4.14014, 4.535951, 19.461071], [5.517662, 5.730166, 5.761913], [5.490459, 5.751863, 13.550407], [3.013087, 2.869499, 5.968924], [3.017788, 2.877894, 13.750233], [3.080476, 2.423726, 21.433356], [-0.122983, 0.005476, -0.130768], [5.730758, 5.753525, 7.800438], [5.69843, 5.711787, 15.599767], [2.853758, 2.876525, 7.800438], [2.801066, 2.899918, 15.59155], [5.757489, 5.736994, 3.903022], [5.719137, 5.753287, 11.700657], [5.641857, 5.792173, 19.526315], [2.932461, 2.817228, 3.923003], [2.842137, 2.876287, 11.700657], [2.719301, 2.958057, 19.494451], [2.806768, -0.085495, 2.107473], [2.831017, -0.000234, 9.747419], [2.770022, 5.774583, 17.506171], [5.824019, 3.006807, 2.040413], [5.631327, 2.87746, 9.752806], [5.477245, 2.72111, 17.52691], [2.889566, 5.728275, 5.878803], [2.853257, 5.752809, 13.653894], [0.14924, 2.920996, 5.855254], [0.052947, 2.875115, 13.648507], [-0.159374, 2.769294, 21.517632], [0.829928, 2.021648, 23.324306], [1.011094, 1.803816, 31.071174], [0.982881, 1.822192, 39.273637], [4.03681, 1.208206, 24.088401], [3.888094, 1.070572, 32.301558], [3.882287, 1.072299, 40.424578], [3.82289, 0.855483, 0.126659], [2.037724, 4.937417, 22.889131], [1.738074, 4.680816, 31.071174], [1.730204, 4.682356, 39.245732], [4.562653, 4.086765, 24.084066], [4.615074, 3.947572, 32.301558], [4.573703, 3.978102, 40.492459], [4.865134, 3.814922, 0.071898], [0.861739, 0.413708, 25.556953], [0.767896, 0.433388, 33.733398], [0.806977, 0.44398, 41.885409], [1.982876, 3.384841, 25.563668], [1.981272, 3.310388, 33.733398], [1.955985, 3.318655, 41.886902], [1.091118, 1.772169, 28.242865], [1.011094, 1.803816, 36.395623], [1.085489, 1.737098, 44.623698], [3.992671, 1.154483, 26.901746], [3.888094, 1.070572, 35.165238], [3.965659, 1.104902, 43.226663], [1.712915, 4.638437, 28.28411], [1.738074, 4.680816, 36.395623], [1.732491, 4.635452, 44.582553], [4.588875, 4.030104, 26.884494], [4.615074, 3.947572, 35.165238], [4.626375, 3.953086, 43.327225], [5.221028, 6.005906, 21.332364], [4.85906, 5.322221, 29.629971], [4.858272, 5.318, 37.827463], [4.905864, 5.376425, 45.954509], [3.67583, 2.449523, 29.636275], [3.644896, 2.441, 37.827463], [3.659734, 2.434984, 45.881315], [5.86276, 5.724699, 23.54745], [5.690084, 5.752694, 31.686366], [5.693369, 5.752738, 39.853031], [2.76277, 2.906464, 23.587522], [2.813084, 2.875694, 31.686366], [2.797441, 2.875963, 39.853424], [2.95033, 2.875137, -0.175717], [5.739037, 5.759324, 27.581637], [5.690084, 5.752694, 35.780431], [5.72913, 5.749485, 43.899721], [2.843835, 2.906733, 27.58318], [2.813084, 2.875694, 35.780431], [2.811877, 2.856061, 43.898013], [3.046962, 5.492673, 25.476468], [2.895442, 5.46016, 33.733398], [2.930583, 5.450428, 41.863324], [5.597779, 2.56295, 25.464421], [5.607727, 2.58316, 33.733398], [5.58249, 2.575097, 41.870996], [2.896434, 0.162071, 21.193514], [2.72806, 0.304124, 29.647504], [2.730728, 0.291228, 37.827463], [2.684709, 0.29823, 46.022496], [0.062751, 3.179401, 29.631547], [0.018441, 3.168228, 37.827463], [0.027333, 3.177576, 45.992481]]}}, "run_times": ["r²SCAN relaxation of a strained layer in the DFT code, 4 runs (20 atoms): 55 to 124 s each on 16 vCPUs (AMD EPYC, Intel Xeon).", "r²SCAN bands and permittivity of a strained layer in the DFT code, 2 runs (20 atoms): 127 to 135 s each on 16 vCPUs (AMD EPYC, Intel Xeon).", "r²SCAN, HSE06, dielectric-dependent hybrid and spin–orbit levels of a strained layer in the DFT code, 2 runs (20 atoms): 179 to 200 s each on 16 vCPUs (AMD EPYC, Intel Xeon).", "r²SCAN relaxation of the superlattice (120 atoms): 317 s on 16 vCPUs (AMD EPYC).", "r²SCAN levels of a strained layer in the DFT code, without and with spin–orbit coupling (20 atoms): 21 s on 32 vCPUs (Intel Xeon).", "dielectric-dependent hybrid levels of a strained layer in the DFT code, without and with spin–orbit coupling (20 atoms): 30 s on 32 vCPUs (AMD EPYC)."]}